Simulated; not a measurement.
{"formula": "Bi3(TeO6)(BO3)", "space_group": "P6_3", "property": "point defect", "of": {"defect": "N on O's site", "site": ["O", "6c", 0.1249, 0.5842, 0.7161]}, "method": {"name": "DD-RSH-CAM supercell at one k-point, with the atoms held where r²SCAN left them after a search in PBEsol, and corrected for its size", "program": "VASP 6.6.1, with our DFT code for the band gap and the permittivities, and pydefect 0.10.1 for the correction", "known_error": "Four deep acceptors' levels were 0.4 to 1.2 eV deeper than measured."}, "notes": ["VASP then ran DD-RSH-CAM on six of the defect's structures and on the perfect cell, with the atoms held. Those are the states that were stable in r²SCAN or might become so, and the hybrid hasn't tested any other charge. The valence-band top is the perfect cell's highest level, moved by r²SCAN's step from its k-point to the true top, and the gap of 4.8 eV is DD-RSH-CAM's by our DFT code. These values leave out spin–orbit coupling, which narrows the ground state's gap by 0.45 eV. DD-RSH-CAM's share of exact exchange falls from 100% at short range to 21% at long range, which is the inverse of the crystal's electronic permittivity, and is half way between at 0.4 Å.", "In our tests on nine oxides of Zn, Cd or main-group metals, DD-RSH-CAM's gap was always wider than the measured one, by 0.7 eV on average. So this gap may be too wide, and levels may lie nearer one edge or both than is given.", "The remaining notes are on the crystal's structure and ground state.", "With spin–orbit coupling a gap in r²SCAN is usually too narrow, so it needn't be nearer the real one than the gap without."], "caution": "Some of these results are doubtful; see the notes after them.", "structure": {"cell": {"a": 8.798, "c": 5.87}, "sites": [["Bi", "6c", 0.0491, 0.3466, 0], ["B", "2a", 0, 0, 0.1851], ["Te", "2b", "1/3", "2/3", 0.5275], ["O", "6c", 0.079, 0.1799, 0.6798], ["O", "6c", 0.1249, 0.5842, 0.7161], ["O", "6c", 0.2141, 0.7538, 0.3395]], "relaxed_in": "r²SCAN", "starting_structure": "a measured one from the Crystallography Open Database"}, "values": {"host_band_gap_eV": 4.84, "stable_charges": [3, 2, 0, -1], "further_charges_may_be_stable": true, "transition_levels": [{"charges": "+3/+2", "above_valence_band_eV": 1.09, "below_conduction_band_eV": 3.75}, {"charges": "+2/0", "above_valence_band_eV": 1.6, "below_conduction_band_eV": 3.24}, {"charges": "0/-1", "above_valence_band_eV": 1.95, "below_conduction_band_eV": 2.89}]}, "ground_state": {"method": "r²SCAN", "program": "our DFT code", "energy_above_hull_meV_per_atom": 0, "magnetic_order": "none"}, "notes_on_the_results": {"notes": ["Charges from +3 to −1 were calculated, in a supercell of 84 atoms whose images lie 10.6 Å apart. There, at one mean-value k-point, away from Γ, VASP relaxed 19 defect structures with PBEsol, and then, with r²SCAN, the best at each charge that the defect held. A relaxation stops, often at its first step in the second functional, once it is predicted to gain under 4 meV more in the first or 8 meV in the second, and that gain is counted. One that runs out of steps may have up to 50 meV left. The size correction (after Kumagai and Oba) uses a static permittivity of 18 to 44 by axis. Of three sites it is on the one that is lowest at a charge of −1, by 0.23 and 0.26 eV in PBEsol. Its other charges were started only there, and on another site its levels may differ.", "As the Fermi level rises through the gap, the defect's charge goes from +3 to +2, then 0, then −1. (+3/+2) lies 1.09 eV above the valence-band top and 3.75 eV below the conduction-band bottom. (+2/0) lies 1.60 eV above the valence-band top and 3.24 eV below the conduction-band bottom. It takes more than one electron at once (negative U), and there the charge +1 lies 0.27 eV higher. (0/−1) lies 1.95 eV above the valence-band top and 2.89 eV below the conduction-band bottom.", "Counting from the valence-band top, the study from r²SCAN's energies, in HSE06's gap of 4.0 eV, has (+3/+2) at 0.67 eV; (+2/0) unsettled at 0.86 eV; (0/−1) at 1.20 eV. That puts (+3/+2) 3.36 eV and (0/−1) 2.83 eV below HSE06's conduction-band bottom. That study's energy at a charge of 0 isn't plain r²SCAN's, whose self-interaction tends to spread a carrier. The trapped hole's energy is taken from its orbital, as calculated in the same structure without that carrier.", "At a charge of −1, it has 1 Te at 1.98 Å and 2 Bi at 2.23 to 2.28 Å, where O had 1 Te at 1.95 Å and 1 Bi at 2.29 Å. At a charge of 0, with one unpaired electron and 78% of the atoms' spin on one N, it has 1 Te at 2.02 Å and 2 Bi at 2.32 to 2.47 Å, where O had 1 Te at 1.95 Å and 2 Bi at 2.29 to 2.49 Å. At a charge of +2, with one unpaired electron and 92% of the atoms' spin on one N and one O, it has 1 O at 1.33 Å, 1 Te at 2.02 Å and 1 Bi at 2.44 Å, where O had 1 Te at 1.95 Å and 1 Bi at 2.29 Å, and lies 1.1 Å off the site. At a charge of +3, it has 1 O at 1.22 Å and 1 Te at 2.13 Å, where O had 1 Te at 1.95 Å and 1 Bi at 2.29 Å (of which 1 Bi is now 2.62 Å away), and lies 1.3 Å off the site, and one Bi atom has moved 0.9 Å away from the defect's site.", "At a charge of +3, DD-RSH-CAM leaves a force of 2.3 eV/Å, net of any in the perfect cell, on an atom, so that state might gain up to some tenths of an eV by relaxing. With self-interaction taken out, the study in r²SCAN traps a hole 1.20 eV from the valence-band top, at a charge of 0. Methods can differ by half an eV or more on such a carrier, even on one structure.", "No charge more positive than +3 was calculated, though it may reach one, so a level may be missing. Only the nearest neighbours are listed, so longer bonds may be left out.", "The remaining notes are on the crystal's structure and ground state.", "Without spin–orbit coupling, a wide gap in r²SCAN of an oxide of Bi is typically within about 10% of the measured edge of absorption."]}, "run_times": {"this_property": ["Our DFT code, r²SCAN DFPT permittivity and Born charges with their ground state (28 atoms, 36 k-points, further k-points of its own for the field's response): 35 s on 16 vCPUs (AMD EPYC).", "Our DFT code, RPA@r²SCAN dielectric matrix at one q-point with its ground state (28 atoms, 2 k-points, 1,642 empty bands, 150 eV screening cutoff): 49 s on 16 vCPUs (AMD EPYC).", "Our DFT code, DD-RSH-CAM single point (28 atoms, 36 k-points): 94 s on 16 vCPUs (AMD EPYC).", "Our DFT code, DD-RSH-CAM's screened stand-in single point with band energies (28 atoms, 36 k-points, bands at 4 k-points): 5.0 min on 16 vCPUs (AMD EPYC).", "Our DFT code, HSE06 single point with band energies (28 atoms, 36 k-points, bands at 4 k-points): 3.6 min on 16 vCPUs (AMD EPYC).", "Our DFT code, r²SCAN single point with band energies (28 atoms, 80 k-points, bands at 4 k-points): 34 s on 4 vCPUs (AMD EPYC).", "Our DFT code, r²SCAN DFPT Γ-point phonons, permittivity and Born charges with their ground state (28 atoms, 36 k-points, further k-points of its own for the field's response): 1.8 min on 16 vCPUs (AMD EPYC).", "pydefect, finite-size charge corrections, 31 runs: 2 to 7 s each on 4 vCPUs, summing to 98 s.", "Its runs, timed or not, include those on the perfect crystal, and the semilocal search for the defect's structures."]}}